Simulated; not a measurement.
{"formula": "Cs3ThNp2Se6", "space_group": "C2/m", "property": "band gap", "method": {"name": "HSE06, without phonons or spin–orbit coupling", "program": "dft", "known_error": "In our tests HSE06 left no gap in two magnets that are measured to have one of about 1 eV or more."}, "notes": ["The calculation keeps the crystal's symmetry, so it could miss a gap that needs orbitals or charges to order, or atoms to pair.", "The remaining notes are on the crystal's structure and ground state.", "A partly filled 5f shell has several states in r²SCAN, and a calculation can end in one that is up to 0.1 eV per atom above the lowest, with another gap and another ranking of the magnetic orders. In our tests, r²SCAN's volumes for metals with moments on uranium, plutonium or americium ran from 6% too small to 15% too large.", "The ground state's moments on neptunium are the spins alone, without the orbital moments that spin–orbit coupling brings. The real moments on neptunium, and their order, may be quite different, and in many such metals they vanish.", "r²SCAN+rVV10 can give a metal moments that are too large, or that the real one lacks, and can choose the wrong order."], "caution": "Some of these results are doubtful; see the notes after them.", "structure": {"cell": {"a": 7.464, "b": 12.925, "c": 8.715, "beta": 106.58}, "sites": [["Cs", "2a", 0, 0, 0], ["Cs", "4g", 0, 0.3323, 0], ["Th", "2d", 0, 0.5, 0.5], ["Np", "4h", 0, 0.1665, 0.5], ["Se", "4i", 0.2339, 0, 0.6926], ["Se", "8j", 0.2291, 0.3348, 0.6921]], "relaxed_in": "r²SCAN+rVV10", "starting_structure": "a calculated one from the Alexandria database"}, "values": {"band_gap_eV": 0.0}, "ground_state": {"method": "r²SCAN+rVV10", "program": "dft", "energy_above_hull_meV_per_atom": 4, "band_gap_eV": 0.0, "band_gap_with_spin_orbit_eV": 0.0, "magnetic_order": "ferromagnetic", "kind_of_order_is_decided_in_this_method": false}, "notes_on_the_results": {"notes": ["It isn't counted as a half-metal in HSE06: the minority spin has a gap of 3.05 eV, but the Fermi level lies at or beyond its upper edge.", "HSE06's state is the lower of two that were found with the d or f orbitals filled differently, by 15 meV per atom.", "The remaining notes are on the crystal's structure and ground state.", "The magnetic order is undecided, since the lowest states are too close to rank with confidence.", "The ground state's Fermi level lies about 0.6 eV above a gap of about 0.7 eV, with 1 electron between them for every 12 atoms. DFT can miss strong correlation in the 5f bands of neptunium, so the real states at the Fermi level may be quite different."]}, "run_times": {"this_property": ["HSE06 single point with band energies, 2 runs (12 atoms, 45 k-points, bands at 8 k-points, spin-polarised): 18 to 20 min each on 32 vCPUs (Intel Xeon).", "PBEsol+U single point, 3 runs (12 atoms, 8 k-points, spin-polarised): 28 s to 5.9 min each on 4 vCPUs (Intel Xeon), summing to 7.2 min.", "PBEsol+U search for the lowest filling of the orbitals (12 atoms, 8 k-points, spin-polarised, light settings): 3.8 min on 4 vCPUs (Intel Xeon).", "Together these used 21 vCPU-hours."]}}